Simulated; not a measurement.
{"kind": "a ferroelectric domain wall in a random alloy", "material": "Al₀.₃₃₃Ga₀.₆₆₇N", "phase": "wurtzite (P6₃mc), whose non-polar parent has flat hexagonal layers. That phase is assumed, and needn't be the stable one, nor switch in practice", "condition": "on its own relaxed lattice", "wall": "180° wall on (21-30), an IDB* with a kink every 2½ cells, whose step moves those kinks", "method": "Plane-wave PAW DFT at 0 K, with no applied field and no zero-point energy, in the DFT code, whose builds are named with the runs below. The main method is r²SCAN+rVV10, on whose forces the structures were relaxed. The periodic cell has 216 sites and two walls, and is 28 Å long. It holds one random arrangement (number 2), with the guests spread evenly over the planes, and its lattice is the single domain's, relaxed in the host's shape. The wall's energy is the mean of four walls, from two cells in which the domains have changed places, so that the alloy's local preference for either domain cancels. One wall was then put at four places, 1.0 Å apart, which climbing elastic bands join. The learned potential PET-MAD proposed starts and steps. It relaxed 6 shaken copies of each single domain, 11 of each place of the wall and several starting paths for each band, and DFT tried the lowest. A copy of a single domain in which a row had reversed wasn't counted, though in a rich alloy one can be lower. The values in r²SCAN, PBEsol, LDA and HSE06 are single points on the main method's structures, stretched as each one's lattice of the pure host is, which tend to agree better than separate relaxations would. In a rich alloy the pure host's stretch leaves the other methods under stress. The DFT code's energies are on a shifted 2×2×1 k-mesh, at a cutoff of 540 eV (510 in HSE06). Its search for lower electronic states was on for each of those points, which were closed shells, without spin. Each step reverses only two columns, so its barrier goes by the few cations in those, and no mean is given.", "numerical_checks": "One arrangement in a small cell is only a sample. Along one series of AlScN the wall's energy strayed from a smooth trend by up to about 20%. Barriers hold only for the cell that is named, since in AlN eight lone defects' effects on one changed by 100% of their mean size, on average, in a cell of twice the area.", "series": ["The 180° wall on (21-30), an IDB* with a kink every 2½ cells, whose step moves those kinks, in AlN alloyed with Ga, in arrangement 2, changing the share of its Al that is replaced", "The 180° wall on (21-30), an IDB* with a kink every 2½ cells, whose step moves those kinks, in AlN with about 67% of its Al replaced, in arrangement 2, changing the guests"], "lab_check": "No measured barrier or binding energy was found, nor any directly measured wall energy, so those are unchecked. The main method met five of six marks on walls' structure and gap, which were set beforehand. At GaN's (10-10) wall one domain's Ga layers lie 7.5 pm along c from the other's N layers, against a measured 8 ± 1 (7% less), and the wall expands by 4.7 pm, against 0 ± 4, which is the miss (1.7% of the planes' spacing; Labat et al., doi:10.1021/acsnano.5b03857). That plane is lower than (11-20), as is seen. The gap there is unchanged within 0.4%, where luminescence suggests a fall of 0.55% (arXiv:1607.04036). That met its mark only barely, so small changes of a gap shouldn't be trusted. In GaN with 31% Sc, the steps between facing columns are 2% larger for the metals, and 15% smaller for N, than those imaged in a film that its authors modelled at that share (arXiv:2312.08645).", "wall_energy_mJ_per_m2": {"r²SCAN+rVV10": 362, "r²SCAN": 344, "PBEsol": 342, "LDA": 366, "HSE06": 339}, "agreement": "The methods agree on the sign of the wall's energy, and span 7% of the largest value.", "frame": "The wall lies in the xy plane, with the domain A above it and B below, and a step moves it upwards, so that B grows. From the non-polar parent, A's cations are shifted against its anions towards +x, and B's towards −x, and at a 90° wall both towards +z as well. A row is a line of atoms along x.", "steps": [{"band": 1, "cations_in_the_rows_that_reverse": {"Ga": 3, "Al": 1}, "barrier_upwards_and_downwards_eV": {"r²SCAN+rVV10": [1.126, 1.133], "r²SCAN": [1.128, 1.136], "PBEsol": [1.052, 1.06], "LDA": [1.094, 1.101], "HSE06": [1.126, 1.134]}}, {"band": 2, "cations_in_the_rows_that_reverse": {"Ga": 3, "Al": 1}, "barrier_upwards_and_downwards_eV": {"r²SCAN+rVV10": [1.141, 1.139], "r²SCAN": [1.143, 1.142], "PBEsol": [1.06, 1.057], "LDA": [1.102, 1.098], "HSE06": [1.142, 1.143]}}, {"band": 3, "cations_in_the_rows_that_reverse": {"Al": 2, "Ga": 2}, "barrier_upwards_and_downwards_eV": {"r²SCAN+rVV10": [1.174, 1.177], "r²SCAN": [1.175, 1.178], "PBEsol": [1.092, 1.093], "LDA": [1.128, 1.133], "HSE06": [1.168, 1.176]}}], "in_r²SCAN+rVV10": {"lattice_Å": {"a": 3.151, "c": 5.115}, "shift_between_the_domains_as_a_share_of_the_pure_host's": 1.063, "wall's_area_in_the_cell_Å2": 85.3, "pure_host's_wall_energy_mJ_per_m2": 292, "bonds_and_charges": {"about": "An ion's neighbours are the counter-ions within 1.27 times the mean of its three shortest bonds.", "in_a_single_domain": {"Ga": {"ions_by_number_of_neighbours": {"4": 72}, "shortest_mean_longest_bond_Å": [1.929, 1.943, 1.971], "least_and_most_Bader_charge": [1.66, 1.67]}, "N": {"least_and_most_Bader_charge": [-2.28, -1.67]}, "Al": {"ions_by_number_of_neighbours": {"4": 36}, "shortest_mean_longest_bond_Å": [1.879, 1.892, 1.909], "least_and_most_Bader_charge": [2.5, 2.5]}}, "within_2.9_Å_of_the_walls": {"Ga": {"ions_by_number_of_neighbours": {"4": 32}, "shortest_mean_longest_bond_Å": [1.899, 1.937, 1.991], "least_and_most_Bader_charge": [1.66, 1.69]}, "N": {"least_and_most_Bader_charge": [-2.29, -1.67]}, "Al": {"ions_by_number_of_neighbours": {"4": 16}, "shortest_mean_longest_bond_Å": [1.852, 1.885, 1.918], "least_and_most_Bader_charge": [2.5, 2.5]}}}}, "gap_on_the_k-mesh,_which_misses_Γ,_in_a_single_domain_and_with_the_walls_eV": {"r²SCAN+rVV10": [4.0, 4.0], "HSE06": [4.87, 4.87]}, "structure_in_r²SCAN+rVV10": {"about": "The atoms within 2.9 Å of the plane where the domains were joined, in Å.", "cell": [[10.23, 0.0, 0.0], [0.0, 8.336, 0.0], [0.003, 2.978, 27.943]], "atoms": ["Ga -0.466 2.380 -2.779", "N 2.742 2.370 -2.824", "Ga 4.693 2.384 -2.771", "N 7.809 2.382 -2.777", "Ga 2.106 4.162 -2.443", "N 0.168 4.188 -2.461", "Al 7.229 4.151 -2.423", "N 5.335 4.178 -2.398", "Al -0.452 7.744 -1.726", "N 2.748 7.741 -1.757", "Ga 4.679 7.740 -1.736", "N 7.893 7.783 -1.730", "Ga 2.131 1.185 -1.442", "N 0.151 1.154 -1.432", "Al 7.255 1.185 -1.429", "N 5.344 1.169 -1.433", "Ga -0.427 4.806 -0.736", "N 2.771 4.785 -0.754", "Al 4.683 4.788 -0.745", "N 7.822 4.726 -0.745", "Ga 2.135 6.542 -0.389", "N 0.145 6.592 -0.370", "Ga 7.252 6.520 -0.414", "N 5.273 6.508 -0.394", "Ga 0.243 1.792 0.405", "N 2.226 1.756 0.413", "Ga 5.385 1.800 0.398", "N 7.376 1.810 0.351", "Ga 2.814 3.539 0.733", "N -0.365 3.565 0.767", "Al 7.954 3.537 0.710", "N 4.790 3.582 0.689", "Al 0.279 7.153 1.428", "N 2.192 7.196 1.444", "Ga 5.356 7.158 1.433", "N 7.328 7.147 1.413", "Al 2.836 0.587 1.744", "N -0.345 0.545 1.752", "Ga 7.949 0.589 1.729", "N 4.729 0.613 1.777", "Al 0.273 4.174 2.417", "N 2.158 4.172 2.428", "Ga 5.412 4.164 2.409", "N 7.349 4.154 2.375", "Ga 2.817 5.959 2.787", "N -0.303 5.942 2.739", "Ga 7.973 5.949 2.759", "N 4.755 5.937 2.784"]}, "run_times": ["r²SCAN+rVV10 relaxation of the unit cell, with starts or steps proposed by the learned potential PET-MAD, and its Berry phases (4 atoms): 26 s on 8 vCPUs (AMD EPYC).", "r²SCAN+rVV10 relaxations and elastic bands of a clean wall in the DFT code, with starts or steps proposed by the learned potential PET-MAD (108 atoms): 710 s on 8 vCPUs (AMD EPYC).", "r²SCAN+rVV10 single points, with a search for lower electronic states (108 atoms): 142 s on 8 vCPUs (AMD EPYC).", "r²SCAN+rVV10 relaxations of the alloy's two single domains, in the DFT code, with starts or steps proposed by the learned potential PET-MAD (216 atoms): 340 s on 16 vCPUs (AMD EPYC).", "r²SCAN+rVV10 relaxations of the alloy with the wall at one place, in the DFT code, with starts or steps proposed by the learned potential PET-MAD, 5 runs (216 atoms): 384 to 552 s each on 16 vCPUs (AMD EPYC).", "r²SCAN+rVV10 elastic bands of one step of the wall, in the DFT code, with starts or steps proposed by the learned potential PET-MAD, 3 runs (216 atoms): 1,019 to 1,360 s each on 16 vCPUs (AMD EPYC).", "r²SCAN+rVV10 single points, with a search for lower electronic states (216 atoms): 663 s on 16 vCPUs (AMD EPYC).", "r²SCAN relaxation of the unit cell, with starts or steps proposed by the learned potential PET-MAD, and its Berry phases (4 atoms): 22 s on 8 vCPUs (AMD EPYC).", "r²SCAN single points, with a search for lower electronic states (216 atoms): 605 s on 16 vCPUs (AMD EPYC).", "PBEsol relaxation of the unit cell, with starts or steps proposed by the learned potential PET-MAD, and its Berry phases (4 atoms): 20 s on 8 vCPUs (AMD EPYC).", "PBEsol single points, with a search for lower electronic states (216 atoms): 427 s on 16 vCPUs (AMD EPYC).", "LDA relaxation of the unit cell, with starts or steps proposed by the learned potential PET-MAD, and its Berry phases (4 atoms): 17 s on 8 vCPUs (AMD EPYC).", "LDA single points, with a search for lower electronic states (216 atoms): 456 s on 16 vCPUs (AMD EPYC).", "HSE06 relaxation of the unit cell, with starts or steps proposed by the learned potential PET-MAD (4 atoms): 19 s on 8 vCPUs (AMD EPYC).", "HSE06 single points, with a search for lower electronic states (216 atoms): 172 s on one H200."]}